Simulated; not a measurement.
{"formula": "SrYGa", "space_group": "Cmcm", "property": "electric field gradients and quadrupole couplings", "method": {"name": "r²SCAN", "program": "dft", "known_error": "In our tests on 74 crystals, none a known magnet or with a U, 83 quadrupole couplings lay typically 10% from the measured ones, but small ones can be far off, and in four salts with nearly degenerate d orbitals Fe's Mössbauer splittings were mostly 1.6 to 3 times too large."}, "notes": ["The gradients are for atoms at rest. Vzz is the tensor's principal value of largest size. A coupling is the size of eQVzz/h, for the isotope's tabulated quadrupole moment Q (Stone, IAEA, INDC(NDS)-0833, 2021).", "The gradients are those of the magnetic state, whose order, uneven filling of the orbitals or slight distortion can give a site a gradient or an asymmetry that the structure's symmetry forbids. Where it makes a site's atoms differ, the largest is given. An NQR line leaves out the hyperfine field of that order, which would split it."], "caution": "Some of these results are doubtful; see the notes after them.", "values": {"sites": {"Sr": {"Vzz_1e21_V_per_m2": 4.26, "asymmetry": 0.58, "isotope": "87Sr", "quadrupole_coupling_size_MHz": 31.4, "highest_NQR_line_MHz": 5.09}, "Y": {"Vzz_1e21_V_per_m2": 5.38, "asymmetry": 0.37}, "Ga": {"Vzz_1e21_V_per_m2": -4.81, "asymmetry": 0.03, "Vzz_axis": "along a", "isotope": "69Ga", "quadrupole_coupling_size_MHz": 19.9, "highest_NQR_line_MHz": 9.94}}}, "structure": {"cell": {"a": 4.312, "b": 23.229, "c": 4.101}, "sites": [["Sr", "4c", 0, 0.1808, 0.25], ["Y", "4c", 0, 0.4376, 0.25], ["Ga", "4c", 0, 0.0357, 0.25]], "relaxed_in": "r²SCAN", "starting_structure": "a calculated one from the Alexandria database"}, "ground_state": {"method": "r²SCAN", "program": "dft", "energy_above_hull_meV_per_atom": 83, "magnetic_order": "antiferromagnetic"}, "notes_on_the_results": {"notes": ["By Löwdin's projections, Ga's p orbital along the axis of Vzz holds 0.95 electrons, and the two across it 0.81 each on average. These counts move charge from anions to cations, so they compare only between sites with like neighbours, and to about 0.03 electron. In our tests an imbalance of under 0.2 electron followed the gradient poorly.", "At Sr and Y, a coarser mesh of k-points may change the gradient by up to a quarter, or by 0.04 × 10²¹ V/m² where it is small.", "The remaining notes are on the crystal's structure and ground state.", "Only some starts reach its moments, and DFT often gives such a metal moments that the real one lacks, so this one's may not be real."]}, "run_times": {"this_property": ["r²SCAN single point with electric field gradients, 2 runs (12 atoms, spin-polarised): 3.9 min (440 k-points) and 6.4 min (252 k-points) on 16 vCPUs.", "r²SCAN single point (12 atoms, 240 k-points, spin-polarised): 5.5 min on 16 vCPUs (Intel Xeon).", "Together these used 4.2 vCPU-hours."]}}